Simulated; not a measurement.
{"formula": "V2Ni6Rh", "space_group": "C2/m", "property": "magnetic ground state among collinear orders", "method": {"name": "r²SCAN", "program": "dft", "known_error": "On metals of V to Ni other than oxides and halides in our tests, it told rightly whether a magnet has a net moment or is an antiferromagnet in 82 of 96, made strong magnets' net moments 14% too large on average, and gave moments to 13 of 22 that have no magnetic order. Its competing phases and elements may have used any of our builds. Put on one zero, their energies agreed within 0.13 meV per atom in nine of ten, but about one magnetic run in fifty ended in another state."}, "values": {"magnetic_order": "none", "kind_of_order_is_decided_in_this_method": true, "net_moment_μB_per_formula_unit": 0.0}, "structure": {"cell": {"a": 8.088, "b": 3.51, "c": 7.574, "beta": 109.89}, "sites": [["V", "4i", 0.3266, 0, 0.7685], ["Ni", "4i", 0.0002, 0, 0.3368], ["Ni", "4i", 0.3324, 0, 0.1145], ["Ni", "4i", 0.334, 0, 0.4466], ["Rh", "2a", 0, 0, 0]], "relaxed_in": "r²SCAN", "starting_structure": "a calculated one from the Alexandria database"}, "ground_state": {"method": "r²SCAN", "program": "dft", "energy_above_hull_meV_per_atom": 34}, "notes_on_the_results": {"notes": ["No lower state came from starting with parallel or opposed spins."]}}